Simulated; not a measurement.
{"formula": "CsMgAsO4", "space_group": "R-3", "property": "refractive index and optical absorption", "method": {"name": "r²SCAN by independent particles, moved to HSE06's gap, without excitons, local fields, phonons or spin–orbit coupling", "program": "dft", "known_error": "In our tests on 54 crystals with direct gaps over 1.2 eV, it missed the refractive index measured below the gap by 3% on average, while Abbe numbers were about a quarter too high, and absorption near the edge was often only half the measured."}, "notes": ["The remaining notes are on the crystal's structure and ground state.", "The gap in r²SCAN is typically 20 to 30% too narrow, by our tests."], "structure": {"cell": {"a": 5.099, "c": 31.198}, "sites": [["Cs", "6c", 0, 0, 0.2105], ["Mg", "6c", 0, 0, 0.3351], ["As", "6c", 0, 0, 0.0548], ["O", "6c", 0, 0, 0.1084], ["O", "18f", 0.0057, 0.3206, 0.9627]], "relaxed_in": "r²SCAN", "starting_structure": "a guess, made by putting other elements into another crystal's structure, and relaxing or resizing it with learned potentials"}, "values": {"refractive_index_at_long_wavelengths": 1.65, "electronic_permittivity": 2.72, "refractive_index_at_589_nm": 1.67, "refractive_index_at_589_nm_by_polarisation": {"across c": 1.67, "along c": 1.66}, "birefringence_at_long_wavelengths": 0.005, "birefringence_at_589_nm": 0.005, "abbe_number": 56, "onset_of_direct_absorption_at_1_per_μm_eV": 6.05, "onset_above_band_gap_eV": 0.42, "onset_of_direct_absorption_at_10_per_μm_eV": 6.64, "direct_absorption_at_589_nm_per_μm": 0, "efficiency_of_an_ideal_solar_cell_0.5_μm_thick_by_direct_absorption_percent": 0.0}, "ground_state": {"method": "r²SCAN", "program": "dft", "energy_above_hull_meV_per_atom": 0, "magnetic_order": "none"}, "notes_on_the_results": {"notes": ["Every transition is moved up by 1.09 eV, which makes the least direct gap 5.71 eV, as in HSE06. The band gap in HSE06 is 5.63 eV, and without phonons nothing is absorbed between the two.", "The transition across r²SCAN's least direct gap, at Γ, is weak: its Kane energy 2|p|²/m is 0.52 eV, as a mean over polarisations (0.78 across c and 0.00 along c). That is summed over the 2 transitions within about 0.03 eV of the lowest. The first transition at that point whose mean Kane energy is 1 eV or more lies 0.35 eV higher.", "Direct absorption that is under 1 per μm, but can still matter in a thick piece, begins at the least direct gap of 5.71 eV.", "Some polarisation reaches 1 per μm at 6.05 eV, and at 6.19 eV all of them do, a spread of 0.14 eV. By axis, it is first reached at 6.19 eV across c and 6.05 eV along c.", "Up to 13 eV, the mean ε₂, smoothed by 0.1 eV, has 6 peaks, of which the lowest in energy and the most prominent are 2.0 at 7.8 eV, 1.8 at 8.6 eV, 2.3 at 9.5 eV and 2.9 at 11.8 eV.", "The onsets share the error of HSE06's gap. In our tests on crystals other than halides to which it gave 4 to 6 eV, HSE06 missed 14 measured band gaps by 0.4 eV on average, nearly always too narrow, and 28 edges of absorption by as much, either way."]}, "run_times": {"this_property": ["HSE06 single point with band energies (14 atoms, 25 k-points, bands at 4 k-points): 12 s on 16 vCPUs (Intel Xeon).", "r²SCAN single point with independent-particle optics (14 atoms, 98 k-points, 106 bands, k·p interpolation between the k-points): 50 s on 4 vCPUs (Intel Xeon).", "r²SCAN single point with independent-particle optics (14 atoms, 98 k-points, 1 k-point for the optics, 30 empty bands): 20 s on 4 vCPUs (Intel Xeon).", "Together these used 7.9 vCPU-minutes."]}}